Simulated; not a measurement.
{"formula": "CaCoPdSi2", "space_group": "I-4m2", "property": "plasma frequency and Fermi velocity", "method": {"name": "r²SCAN", "program": "The DFT code and BoltzTraP2 26.3.1", "known_error": "In our tests on 28 metals, its plasma frequencies missed the measured ones by 13% in the median and were mostly too high, most of all in the magnets Fe and FeSn, at 1.7 and 2.6 times the measured."}, "notes": ["BoltzTraP2 interpolated the bands from 538 irreducible k-points. The sums over the Fermi surface are at 300 K, without spin–orbit coupling. The plasma frequency is Drude's, unscreened. All electrons are taken to have one mean free path λ, which isn't calculated. Correlations that make electrons heavier are left out.", "These are the figures of the magnetic order that is given, and can change much with that order.", "The remaining notes are on the crystal's structure and ground state.", "r²SCAN puts the magnetic metals Cr, Fe and Co too low in energy beside many of their compounds, so one that has been made can seem unstable, most of all where that element is among its competing phases.", "r²SCAN can give a metal moments that are too large, or that the real one lacks, and can choose the wrong order."], "structure": {"cell": {"a": 4.059, "c": 9.884}, "sites": [["Ca", "2a", 0, 0, 0], ["Co", "2c", 0, 0.5, 0.25], ["Pd", "2d", 0, 0.5, 0.75], ["Si", "4e", 0, 0, 0.3746]], "relaxed_in": "r²SCAN", "starting_structure": "a calculated one from the Open Quantum Materials Database"}, "values": {"plasma_frequency_eV": 3.48, "rms_fermi_velocity_1e5_m_per_s": 4.37, "resistivity_times_mean_free_path_1e-16_ohm_m2": 18.9, "lowest_plasma_frequency_eV": 3.4, "highest_plasma_frequency_eV": 3.63, "resistivity_times_mean_free_path_along_best_axis_1e-16_ohm_m2": 18.9, "resistivity_times_mean_free_path_along_worst_axis_1e-16_ohm_m2": 19.0}, "ground_state": {"method": "r²SCAN", "program": "dft", "energy_above_hull_meV_per_atom": 46, "magnetic_order": "antiferromagnetic"}, "notes_on_the_results": {"notes": ["The plasma frequency is 3.40 eV in the ab plane and 3.63 along c, with a root mean square of 3.48. On their own k-mesh, these sums have 0.39 states per eV and atom at the Fermi level.", "The resistivity times λ is 18.9 × 10⁻¹⁶ Ω m² in the ab plane and 19.0 along c, with a harmonic mean of 18.9."]}, "run_times": {"this_property": ["r²SCAN single point with band energies, 5 runs (10 atoms, 576 k-points, spin-polarised): from 26 s (bands at 84 k-points) to 52 s (bands at 320 k-points) on 16 vCPUs (AMD EPYC), summing to 3.5 min.", "BoltzTraP2, band interpolation and Boltzmann transport, 3 runs (10 atoms, 12 bands): from 7 s (84 irreducible k-points) to 9 s (538 irreducible k-points) on 4 vCPUs (Intel Xeon), summing to 24 s.", "Together these used 58 vCPU-minutes."]}}